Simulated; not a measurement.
{"what": "the F 1s, Ga 2p and O 1s XPS lines at a defect", "defect": "a dangling bond on Ga, backed by three N", "passivant": "F", "place": "0.6 Å into the GaN from interface 1, the Ga face, (0001), of GaN under SiO₂", "stack": "SiO₂ on the polar faces of GaN", "series": ["XPS lines: F on the dangling bonds in a stack of SiO₂ on the polar faces of GaN"], "model": "The clean cell has 266 atoms and is 11.5 × 11.5 Å in the plane. It repeats 12 Å of GaN and 13 Å of amorphous SiO₂, with no vacuum. In the plane the GaN has r²SCAN's lattice constant (a = 3.184 Å). The film is one small, fully bonded network of about 2.3 g/cm³, which stands in for the glass. Interface 1 has 12 Ga–O bonds to the film. Interface 2 has seven N–Si and four N–Ga bonds to the film, with four Ga atoms in the film beside it. Both faces' bonding was chosen by counting electrons, to fill every bond and to offset the crystal's polarisation. The cell has one threefold Ga atom and three threefold O atoms. The cell is one of 48 networks that were annealed by switching bonds under a model of springs, with six H atoms on chosen sorts of site. The learned potential PET-MAD relaxed the lowest, and r²SCAN chose among eight for a low energy, a clean gap, a small field in the channel and a usual density. The cell was aged until 47 anneals and pushes with PET-MAD proposed nothing that r²SCAN put 0.01 eV lower. r²SCAN then relaxed its atoms and its period. A real interface has many local structures, and this is only one.", "method": "XPS binding energies by ΔSCF in VASP 6.6.1, with plane waves to 420 eV and PAW potentials, in the screened hybrid HSE06, the meta-GGA r²SCAN and the GGA PBEsol, each self-consistent. A binding energy is the total energy with one core electron taken from one atom, less the ground state's, with the atoms held. The valence electrons relax about the hole. The hole is spherical and has no spin, and the other core electrons are frozen, so there are no multiplets, spin–orbit splittings, satellites or widths. The structures were relaxed beforehand in our DFT code's HSE06. The runs have the one k-point (¼, ¼, ¼). The electron leaves the cell, and the hole's periodic images are removed by this study's own solution of Komsa and Pasquarello's model, with the layers' calculated optical permittivities. That leaves a lone hole at its nearest interface, with the thick layer on each side going on for ever, and with any layer of under 8.5 Å between them as it is. No layer has free carriers. The defect has the lowest form that a search found near its site, from starts that were built by rule or proposed by learned potentials. It's named as it was built, and its bonds show what it became. Only a few of the added and near atoms have a hole. Most near ones were picked for a bond to an added atom or for the largest change of their potential in our DFT code, so they aren't typical. Each charge has the spin that a search for lower electronic states found in our DFT code, and keeps it with the hole. Of the charges that stayed at the defect, those given are up to three that HSE06 has lowest as the Fermi level crosses the gap of GaN, with the one at its top, and the neutral one of a bare O vacancy. None under −4 was tried, and those over +4 only for some impurities and added protons. The defect's own images are removed by that model too, with static permittivities, and its cell is lined up with the clean stack at the far atoms. The PAW files are F, Ga_d, H, N, O and Si_GW. VASP's warning from BRMIX comes once, as a charged cell's run starts from neutral atoms' densities, and is harmless there. Where mixing didn't settle, a run went on by direct minimisation, and any error from FEXCP is that first try's.", "known_errors": "Against measurements, this study's HSE06 values (r²SCAN's at metals) were off on average by 0.32 eV (28.4%) in 55 shifts of atoms at interfaces or defects (with the right sign in 50 of the 51 of 0.3 eV or more), 0.33 eV (12.1%) in 16 shifts between layers (with the right sign in 16 of the 16 of 0.3 eV or more) and 0.42 eV (42% of a typical shift of 1 eV) in 38 lines counted from another element's or from a metal's Fermi level. Our marks are 25% with nine right signs in ten for each of the first two groups, and 0.5 eV for the third. By those, the first misses. Without GeO₂'s values, whose miss led us to change Ge's PAW file, the first group was 0.29 eV (26.6%) off, and the first misses. 49 more measured values have no calculated one. A measured peak's assignment to a bonding is itself often inferred, and some were measured on another shell, as Ga's and Ge's 3d. Of the shifts in the first two groups, Ga's 6 were 0.39 eV (55%) off, too small; O's 12 were 0.50 eV (32.1%) off. As a test of the frozen core, HSE06's shifts between gas molecules were set against all-electron ΔSCF in PySCF: F 1s was, on average over 9 shifts, 0.05 eV (3%) off, mostly too large; Ga 2p was, on average over 2 shifts, 0.08 eV (5%) too large; O 1s was, on average over 15 shifts, 0.02 eV (1%) off. In r²SCAN, a cell of twice the area moved six shifts in three clean stacks by up to 0.04 eV (4% of a shift of 1 eV), and a 4 × 4 mesh of k-points by up to 0.01. A shift between two layers includes this model's interface dipole. Its error can only be judged from the band offsets, which have the functional's own error too. In our DFT code's HSE06 its barrier for holes from GaN into amorphous SiO₂, at its (0001) face, is 1.16 eV (53%) under the median of 4 laboratories' measurements, which span 1.4 eV. In our DFT code's HSE06 its barrier for holes from GaN into amorphous SiO₂, at its (000-1) face, is 1.60 eV (60%) under the median of 2 laboratories' measurements, which span 1.1 eV. Over this study's defects the size checks average 0.02, 0.03 and 0.07 eV at charges 0, ±1 and ±2 (about 9, 3 and 6% of the initial-state changes), though far-reaching forms have none. At ±3 and ±4, where few have one, the correction for the defect's images averages 0.4 eV (25%). No higher charge has one, so those are the least sure. ", "conventions": "A shift is positive where the binding energy is higher, and counts from a layer's mean line in the clean stack: Ga 2p from that of the GaN and O 1s from that of the amorphous SiO₂. A mean line is that of the layer's regular inner atoms, with their mean initial state and the mean screening of up to three of them. A shift's initial-state part is that of the core's Kohn–Sham level in the ground state, and its final-state part is the rest, which comes from how the hole is screened. Each binding energy is calculated as a difference from the same line in a gas, and put on an absolute scale by the measured F 1s at 694.23 eV in HF (as given in Huang, J. Chem. Theory Comput., 20, 7990, 2024) and O 1s at 539.9 eV in H₂O (as given in Huang, J. Chem. Theory Comput., 20, 7990, 2024). A shift uses no measured value. The valence edge of GaN is its bulk's, at the layer's middle in the clean stack, in each functional's own bands, and a crystal's includes spin–orbit coupling. Its distance from this cell's last filled level is our DFT code's, with r²SCAN's for PBEsol. A measurement from the Fermi level is higher by that level's height over the edge. An IAO charge is an atom's charge in our DFT code's intrinsic atomic orbitals, in HSE06, without the hole. Atoms keep their numbers in the clean stack. A depth counts from the plane that divides two layers, which an interface's own atoms can lie on either side of. Interface 1 is the Ga face, (0001), of GaN under SiO₂. Interface 2 is the N face, (000-1), of GaN under SiO₂. Added atoms follow the last. A change is an atom's binding energy with the defect, less its own in the clean stack. Places in Å count from the defect's centre, with z across the layers.", "mean_lines_of_the_clean_stack": [{"line": "Ga 2p", "layer": "GaN", "inner_atoms": 45, "of_which_a_hole_counts_in_the_mean": 1, "shift_eV": "the zero", "Ga 2p binding energy from the valence edge of GaN, less that of gaseous GaCl₃ from the vacuum, eV": {"HSE06": -11.11, "r²SCAN": -10.52, "PBEsol": -10.16}, "standard_deviation_of_their_initial_state_shifts_in_PBEsol_eV": 0.11, "slope_of_the_layer's_initial_state_shifts_along_z_in_PBEsol_eV_per_nm": -0.02, "part of the line that is screening by the other layers, in the continuum model, eV": 0.05}, {"line": "O 1s", "layer": "amorphous SiO₂", "inner_atoms": 36, "of_which_a_hole_counts_in_the_mean": 3, "shift_eV": "the zero", "O 1s binding energy from the valence edge of GaN, eV": {"HSE06": 529.62, "r²SCAN": 530.25, "PBEsol": 530.56}, "standard_deviation_of_their_initial_state_shifts_in_PBEsol_eV": 0.16, "slope_of_the_layer's_initial_state_shifts_along_z_in_PBEsol_eV_per_nm": 0.08, "part of the line that is screening by the other layers, in the continuum model, eV": -0.13}], "the_same_atoms_in_the_clean_stack": [{"atom": "Ga138", "place": "0.7 Å into the GaN from interface 1", "bonds_angstrom": {"H156": 1.531, "N125": 1.963, "N124": 1.965, "N122": 1.992}, "iao_charge": 0.66, "Ga 2p shift, eV": {"HSE06": -0.45, "r²SCAN": -0.42, "PBEsol": -0.42}, "parts_of_PBEsol's_shift_eV": {"initial_state": -0.46, "final_state": 0.04}}, {"atom": "O266", "place": "2.9 Å into the amorphous SiO₂ from interface 1", "bonds_angstrom": {"Si191": 1.615, "Si198": 1.618}, "bond_angles_degrees": [153], "iao_charge": -0.92, "O 1s shift, eV": {"HSE06": -0.17, "r²SCAN": -0.19, "PBEsol": -0.2}, "parts_of_PBEsol's_shift_eV": {"initial_state": 0.05, "final_state": -0.25}}], "with_the_defect": [{"charge": "0", "net_spin_moment_mu_B": 0, "Fermi levels at which our DFT code's HSE06 has it lowest of the charges that stayed at the defect, in eV over the valence edge of GaN where that layer comes nearest, in a gap of 3.21 eV": [0.0, 3.21], "place": "at interface 1", "new_bonds_angstrom": {"Ga138–F267": 1.78}, "atoms_with_a_hole": [{"atom": "F267", "which": "added", "place": "0.9 Å into the amorphous SiO₂ from interface 1", "bonds_angstrom": {"Ga138": 1.779}, "iao_charge": -0.54, "F 1s binding energy from the valence edge of GaN, eV": {"HSE06": 681.64, "r²SCAN": 682.31, "PBEsol": 682.54}}, {"atom": "Ga138", "which": "bonded to the added F", "place": "0.8 Å into the GaN from interface 1", "bonds_angstrom": {"F267": 1.779, "N124": 1.926, "N125": 1.926, "N122": 1.95}, "iao_charge": 1.0, "Ga 2p shift, eV": {"HSE06": 0.01, "r²SCAN": -0.01, "PBEsol": -0.03}, "parts_of_PBEsol's_shift_eV": {"initial_state": -0.4, "final_state": 0.37}, "change_eV": {"HSE06": 0.46, "r²SCAN": 0.41, "PBEsol": 0.39}, "parts_of_PBEsol's_change_eV": {"initial_state": 0.06, "final_state": 0.33}}, {"atom": "O266", "which": "3.3 Å from the defect's centre", "place": "3.0 Å into the amorphous SiO₂ from interface 1", "bonds_angstrom": {"Si191": 1.605, "Si198": 1.617}, "bond_angles_degrees": [153], "iao_charge": -0.91, "O 1s shift, eV": {"HSE06": -0.39, "r²SCAN": -0.4, "PBEsol": -0.41}, "parts_of_PBEsol's_shift_eV": {"initial_state": -0.26, "final_state": -0.15}, "change_eV": {"HSE06": -0.22, "r²SCAN": -0.21, "PBEsol": -0.21}, "parts_of_PBEsol's_change_eV": {"initial_state": -0.3, "final_state": 0.09}}], "near_atoms_angstrom": {"F267": [-0.14, -0.17, 0.86], "Ga138": [0.14, 0.17, -0.86], "N122": [-1.67, -0.38, -1.34], "N124": [1.46, -1.05, -1.53], "N125": [0.69, 1.95, -1.36], "O151": [2.35, -1.74, 0.74], "Ga137": [1.21, -2.76, -0.72], "Ga148": [-2.92, 1.04, -0.89], "O259": [0.31, 1.65, 2.81], "O266": [1.04, -0.93, 2.98], "Ga141": [-0.65, 3.2, -0.69], "Ga140": [3.19, -0.69, -0.74], "Si198": [-0.02, 0.2, 3.44], "O226": [-1.53, -0.35, 3.25], "Si191": [2.45, -1.39, 2.36], "Ga107": [-1.58, -0.35, -3.34], "Ga109": [1.52, -1.09, -3.42], "Ga110": [0.68, 1.97, -3.3], "N93": [0.18, 0.2, -3.97]}, "PBEsol's initial-state changes of the near atoms' lines, with no hole, eV": {"Ga138 2p": 0.06, "N122 1s": -0.04, "N124 1s": 0.13, "N125 1s": 0.24, "O151 1s": 0.03, "Ga137 2p": 0.04, "Ga148 2p": 0.02, "O259 1s": -0.21, "O266 1s": -0.3, "Ga141 2p": 0.06, "Ga140 2p": 0.05, "Si198 2p": -0.15, "O226 1s": -0.25, "Si191 2p": -0.11, "Ga107 2p": -0.01, "Ga109 2p": 0.08, "Ga110 2p": 0.13, "N93 1s": 0.08}}], "agreement_of_the_functionals_on_the_changes": {"margin": 0.1, "all methods": {"on_each_atom's_sign": {"agree": 2, "disagree": 0}, "on_each_pair's_order": {"agree": 1, "disagree": 0}}, "r²SCAN against HSE06": {"on_each_atom's_sign": {"agree": 2, "disagree": 0}, "on_each_pair's_order": {"agree": 1, "disagree": 0}, "mean_difference": -0.02, "mean_absolute_difference_as_percent_of_the_mean_size": 8.8, "mean_absolute_difference_in_changes_between_atoms_as_percent_of_their_mean_size": 8.8}, "PBEsol against HSE06": {"on_each_atom's_sign": {"agree": 2, "disagree": 0}, "on_each_pair's_order": {"agree": 1, "disagree": 0}, "mean_difference": -0.03, "mean_absolute_difference_as_percent_of_the_mean_size": 11.8, "mean_absolute_difference_in_changes_between_atoms_as_percent_of_their_mean_size": 11.8}}, "median minutes for one hole on 32 CPUs, with each functional starting from the last one's orbitals": {"PBEsol": 6.6, "r²SCAN": 6.9, "HSE06": 60.0}, "run_times": ["single points of the ground state in VASP, in PBEsol, then r²SCAN, then HSE06, 2 runs (266 atoms): 4,218 to 4,532 s each on 32 vCPUs (AMD EPYC, Intel Xeon).", "single points with a core hole in VASP, in PBEsol, then r²SCAN, then HSE06, 9 runs (266 atoms): 2,601 to 7,386 s each on 32 vCPUs (AMD EPYC, Intel Xeon)."]}